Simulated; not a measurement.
{"formula": "CuAl2AsSe2", "space_group": "I-4m2", "property": "quasiparticle band gap", "method": {"name": "G₀W₀ from r²SCAN with the DFT code's correction for the incomplete basis, without phonons or spin–orbit coupling, but for the values that name the coupling", "program": "The DFT code, with the basis correction from", "known_error": "In our tests on 40 compounds of Cu, G₀W₀ from r²SCAN with the basis correction and the self-energy's diagonal alone missed 26 measured band gaps by 0.3 eV on average (by 14% in the median) and by 0.8 at worst, and was too wide in 6 and too narrow in 20. It lay from 0.19 eV below to 0.78 eV above the 14 measured optical gaps, which excitons can lower, and differed from them by 7% in the median. Spin–orbit coupling was included in those tests."}, "notes": ["For the gap with spin–orbit coupling, each band edge is moved as the coupling moves it in r²SCAN.", "Excitons absorb light below this gap: by some tens of meV in a covalent semiconductor, by up to several tenths of an eV in an oxide, and by 1 to 4 eV where molecular ions or separate groups, such as NO₂⁻ or VO₄³⁻, hold them."], "structure": {"cell": {"a": 3.954, "c": 16.907}, "sites": [["Cu", "2a", 0, 0, 0], ["Al", "4e", 0, 0, 0.3344], ["As", "2c", 0, 0.5, 0.25], ["Se", "4f", 0, 0.5, 0.5819]], "relaxed_in": "r²SCAN", "starting_structure": "a calculated one, made by putting other elements into a structure from the Materials Project or the Crystallography Open Database and relaxing it with the learned potential PET-OMat"}, "values": {"band_gap_eV": 2.07, "gap_type": "direct", "valence_top_at": "Γ", "conduction_bottom_at": "Γ", "least_direct_gap_eV": 2.07, "numerical_error_eV": 0.25, "quasiparticle_weight_at_valence_top": 0.73, "quasiparticle_weight_at_conduction_bottom": 0.8, "gap_between_the_same_states_in_r²SCAN_eV": 1.15, "gap_between_the_same_states_with_bare_exchange_eV": 9.9, "band_gap_with_spin_orbit_eV": 2.04, "least_direct_gap_with_spin_orbit_eV": 2.04}, "ground_state": {"method": "r²SCAN", "program": "dft", "energy_above_hull_meV_per_atom": 13, "band_gap_eV": 1.15, "magnetic_order": "none"}, "notes_on_the_results": {"notes": ["On 147 k-points, with the screening and the empty bands cut off at 100 eV, G₀W₀'s gap is an unconverged 1.56 eV between the final edge states. Extrapolating the mesh, from 72 and 147 points, changes that by +0.02 eV. The DFT code's own correction for the incomplete basis, taken from two further runs on that finer mesh, one without it and one with it and with the program's own choice of bands and screening cutoff, changes it by +0.49 eV. The numerical error is about ±0.25 eV, mostly from the basis. The basis's share of that error isn't measured for this crystal, but is taken as 40% of the correction, and at least 0.25 eV.", "The compact d levels of Cu converge very slowly with the basis in GW, so where they form a band edge, the gap rests on the DFT code's correction for that basis, and may be off by a few tenths of an eV.", "As is usual, this G₀W₀ takes only the self-energy's diagonal, and linearises the quasiparticle equation. The weights Z are from the runs without the basis correction.", "The DFT code gives the quasiparticle levels and their correction for the basis, and our own scripts extrapolate them in k-points and interpolate them onto a denser mesh of k-points."]}, "run_times": {"this_property": ["G₀W₀@r²SCAN quasiparticle energies with their ground state (6 atoms, 72 k-points, 336 bands, 100 eV screening cutoff): 31 s on 4 vCPUs (AMD EPYC).", "G₀W₀@r²SCAN quasiparticle energies with their ground state (6 atoms, 147 k-points, 336 bands, 100 eV screening cutoff): 23 s on 16 vCPUs (AMD EPYC).", "r²SCAN single point with band energies (6 atoms, 64 k-points, bands at 29 k-points): 8 s on 4 vCPUs (AMD EPYC).", "G₀W₀@r²SCAN quasiparticle energies without the basis correction, with their ground state (6 atoms, 147 k-points, 336 bands, 100 eV screening cutoff): 82 s on 4 vCPUs (Intel Xeon).", "G₀W₀@r²SCAN quasiparticle energies with the basis correction, with their ground state (6 atoms, 147 k-points, 216 bands, 100 eV screening cutoff): 73 s on 4 vCPUs (Intel Xeon).", "r²SCAN+SOC single point with band energies (6 atoms, 64 k-points, with a search for the band edges over many further k-points): 10 s on 16 vCPUs (AMD EPYC).", "Together these used 22 vCPU-minutes."]}}